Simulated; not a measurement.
{"formula": "La3RhNTe", "space_group": "P2_1/m", "property": "relaxed structure and formation energy", "method": {"name": "r²SCAN+rVV10", "program": "dft"}, "notes": ["The values with spin–orbit coupling rest on a further run, with no atom moved. All the others leave it out.", "The hull is built from a list of measured and predicted phases of these elements, in the same method. Most of those were relaxed by a learned potential and then loosely by DFT, which in a few left the potential's cell as it was.", "In our tests the cohesive energies of 22 transition metals missed by 0.4 eV per atom on average, and a compound carries its elements' errors in proportion.", "The states at the Fermi level are averaged over about 0.1 eV.", "A label such as La1 counts that element's sites, in the structure's order.", "The formation energy is relative to double hcp La, fcc Rh, N₂ molecules and trigonal Te.", "Our list of phases has no other structure of this formula, so none was compared."], "values": {"formation_energy_eV_per_atom": -1.318, "energy_above_hull_meV_per_atom": 112, "cohesive_energy_eV_per_atom": 5.62, "band_gap_eV": 0.0, "states_at_fermi_level_per_eV_per_atom": 0.5, "unenhanced_sommerfeld_coefficient_mJ_per_K2_per_mol_of_atoms": 1.19, "density_g_per_cm3": 6.12, "volume_Å3_per_atom": 29.92, "magnetic_order": "none", "formation_energy_with_spin_orbit_eV_per_atom": -1.314, "band_gap_with_spin_orbit_eV": 0.0, "states_at_fermi_level_with_spin_orbit_per_eV_per_atom": 0.51, "dimensions_of_bonding": 3, "is_polar": false, "nearest_neighbours_Å": {"La–N": 2.24, "La–Rh": 2.68, "La–Te": 3.36}, "neighbours": {"La1": "3 Rh (1 at 2.68 and 2 at 2.91 Å) and 2 Te at 3.36 Å", "La2": "3 N (1 at 2.33 and 2 at 2.43 Å), 1 Rh at 3.26 Å, 2 Te at 3.55 Å and 5 La (2 at 3.64 and 3 at 3.85 Å)", "La3": "1 N at 2.24 Å, 2 Rh at 2.92 Å, 3 Te (2 at 3.43 and 1 at 3.55 Å) and 3 La at 3.85 Å", "Rh": "6 La at 2.68 to 3.26 Å", "N": "4 La (1 at 2.24, 1 at 2.33 and 2 at 2.43 Å) [NLa₄ tetrahedron, angles 100 to 120°]", "Te": "7 La (2 at 3.36, 2 at 3.43 and 3 at 3.55 Å)"}, "shortest_distances_of_other_pairs_Å": {"Rh–Rh": 4.0}, "lowest_mixture_of_other_formulas": [{"formula": "La2NTe", "space_group": "P4/nmm", "share_of_atoms": 0.667, "formation_energy_eV_per_atom": -1.756, "structure_is_by_analogy": true}, {"formula": "LaRh", "space_group": "P6_3/mmc", "share_of_atoms": 0.333, "formation_energy_eV_per_atom": -0.777, "structure_is_from": "Alexandria"}], "energy_above_that_mixture_meV_per_atom": 112}, "structure": {"cell": {"a": 9.191, "b": 4.201, "c": 9.584, "beta": 103.99}, "sites": [["La", "2e", 0.0668, 0.25, 0.3546], ["La", "2e", 0.3346, 0.25, 0.9796], ["La", "2e", 0.6237, 0.25, 0.345], ["Rh", "2e", 0.1522, 0.25, 0.6424], ["N", "2e", 0.5854, 0.25, 0.1047], ["Te", "2e", 0.6798, 0.25, 0.7251]], "relaxed_in": "r²SCAN+rVV10", "before_relaxation": {"source": "a calculated one from the Alexandria database", "space_group": "P2_1/m", "cell": {"a": 9.29, "b": 4.223, "c": 9.676, "beta": 103.65}, "sites": [["La", "2e", 0.0694, 0.25, 0.3581], ["La", "2e", 0.3371, 0.25, 0.9805], ["La", "2e", 0.6235, 0.25, 0.342], ["Rh", "2e", 0.151, 0.25, 0.6469], ["N", "2e", 0.5841, 0.25, 0.1032], ["Te", "2e", 0.6788, 0.25, 0.723]]}}, "notes_on_the_results": {"notes": ["DFT reaches this structure both by itself and after a learned potential has taken the relaxation's first steps. No distortion of lower symmetry was looked for, except any that an order of spins or orbitals brings, so the crystal may be unstable against one.", "Through its 2 Te, La1 shares edges with 2 La, and corners with 8 La (La–Te–La 73 to 156°). Through its 3 N and 2 Te, La2 shares a face with 1 La, edges with 5 La, and corners with 8 La (La–N/Te–La 109 to 142°). Through its 1 N and 3 Te, La3 shares a face with 1 La, edges with 3 La, and corners with 12 La (La–N/Te–La 73 to 156°). That count leaves out Rh.", "No lower state came from starting with parallel spins."], "on_the_method": {"known_error": "On compounds with a large volume per atom in our tests, it missed measured formation enthalpies by 0.06 eV per atom and volumes by 1.7% on average. Its competing phases and elements may have used any of our builds. Put on one zero, their energies agreed within 0.13 meV per atom in nine of ten, but about one magnetic run in fifty ended in another state."}}, "run_times": {"relaxation_and_ground_state": ["The learned potential PET-MAD, first guess at the structure, which DFT may not use (12 atoms): 15 s on 4 vCPUs (AMD EPYC).", "r²SCAN+rVV10 single point, 2 runs (12 atoms, 24 k-points, spin-polarised): 28 to 30 s each on 4 vCPUs (AMD EPYC).", "r²SCAN+rVV10 single point, 4 runs (12 atoms): from 7 s (90 k-points, light settings) to 21 s (252 k-points) on 16 vCPUs (AMD EPYC), summing to 56 s.", "r²SCAN+rVV10 relaxation, 2 runs (12 atoms): 12 s (48 k-points, 5 steps) and 24 s (120 k-points, 6 steps) on 16 vCPUs (AMD EPYC).", "r²SCAN+rVV10 single point with band energies (12 atoms, 144 k-points, bands at 198 k-points): 20 s on 16 vCPUs (AMD EPYC).", "r²SCAN+rVV10 single point with density of states (12 atoms, 48 k-points, 384-point k-mesh for the density of states): 20 s on 16 vCPUs (AMD EPYC).", "r²SCAN+rVV10+SOC single point with density of states (12 atoms, 48 k-points, 384-point k-mesh for the density of states): 70 s on 16 vCPUs (AMD EPYC).", "Together these used 59 vCPU-minutes."]}}